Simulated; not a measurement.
{"formula": "Ti4Ni15Al", "space_group": "P4/mmm", "property": "magnetic ground state among collinear orders", "method": {"name": "r²SCAN", "program": "dft", "known_error": "On metals of V to Ni other than oxides and halides in our tests, it told rightly whether a magnet has a net moment or is an antiferromagnet in 82 of 96, made strong magnets' net moments 14% too large on average, and gave moments to 13 of 22 that have no magnetic order. Its competing phases and elements may have used any of our builds. Put on one zero, their energies agreed within 0.13 meV per atom in nine of ten, but about one magnetic run in fifty ended in another state."}, "notes": ["The moments are spins alone, and a site's is that within a sphere whose radius is about 0.4 of its atom's shortest bond.", "A label such as Ni1 counts that element's sites, in the structure's order."], "caution": "Some of these results are doubtful; see the notes after them.", "values": {"magnetic_order": "ferromagnetic", "kind_of_order_is_decided_in_this_method": false, "net_moment_μB_per_formula_unit": 0.22, "magnetisation_T": 0.011, "site_moments_μB": {"Ni1": 0.09, "Ni5": 0.05}, "spin_polarisation_at_fermi_level_percent": -45, "list_of_orders": [{"order": "parallel spins", "energy_meV_per_magnetic_atom": 0}, {"order": "no moments", "energy_meV_per_magnetic_atom": 0.3}]}, "structure": {"cell": {"a": 3.566, "c": 17.756}, "sites": [["Ti", "2g", 0, 0, 0.196], ["Ti", "2g", 0, 0, 0.3988], ["Ni", "1c", 0.5, 0.5, 0], ["Ni", "2e", 0, 0.5, 0.5], ["Ni", "2h", 0.5, 0.5, 0.1988], ["Ni", "2h", 0.5, 0.5, 0.3999], ["Ni", "4i", 0, 0.5, 0.0983], ["Ni", "4i", 0, 0.5, 0.2993], ["Al", "1a", 0, 0, 0]], "relaxed_in": "r²SCAN", "starting_structure": "a calculated one from the Alexandria database"}, "ground_state": {"method": "r²SCAN", "program": "dft", "energy_above_hull_meV_per_atom": 2}, "notes_on_the_results": {"notes": ["By their coarse meshes of k-points, the list's energies can be several meV off.", "The polarisation is averaged over about 0.1 eV, and is negative since it favours the minority spin.", "The magnetic order is undecided, since the lowest states are too close to rank with confidence. The values are for one of them. DFT often gives a metal weak moments that the real one lacks, so this one's may not be real.", "No state is clearly lower than this one, of those found from six collinear starts. The list's distances and energies, per magnetic atom, are from rougher runs with fewer k-points, on the structure relaxed from parallel spins. With the full k-points, and relaxed only where that promised a gain, the best other state lies 0.4 meV per magnetic atom higher. One rougher run, whose opposed spins are slight within the atomic spheres, ended level with parallel spins, and isn't counted among the other states. The atoms that count as magnetic here are 1/3 of the Ni."]}}